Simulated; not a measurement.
{"formula": "Cu2MgO4", "space_group": "I4_1/a", "property": "pair of antisites", "of": {"defect": "Cu and Mg on each other's sites", "charge": 0}, "method": {"name": "r²SCAN supercell, relaxed in a fixed cell", "program": "dft", "known_error": "It wasn't checked against measurement; in our tests larger cells changed it by up to 0.52 eV, and may change it by more where the two atoms aren't neighbours or leave their sites."}, "notes": ["Two nearby atoms of unlike elements, from among Cu and Mg, were exchanged in a supercell of 112 atoms that repeats every 10.7 Å, and all atoms were relaxed in the fixed cell.", "Only the neutral defect was calculated, though in a crystal with a gap a charged one may cost less.", "The remaining notes are on the crystal's structure and ground state.", "In our tests on oxides and fluorides of Cu or Ag that is beyond divalent, the gap in r²SCAN was typically 45 to 65% narrower than HSE06's, which may itself be too wide."], "values": {"energy_to_exchange_two_nearby_atoms_eV": 2.93}, "structure": {"origin_choice": 2, "cell": {"a": 5.368, "c": 9.313}, "sites": [["Cu", "8c", 0, 0, 0], ["Mg", "4b", 0, 0.25, 0.625], ["O", "16f", 0.1569, 0.0468, 0.8272]], "relaxed_in": "r²SCAN", "starting_structure": "a calculated one from the Alexandria database"}, "ground_state": {"method": "r²SCAN", "program": "dft", "energy_above_hull_meV_per_atom": 12, "magnetic_order": "none"}, "notes_on_the_results": {"notes": ["The pair is Cu–Mg (3.22 Å), whose exchange takes 2.93 eV.", "The mean distance to the atoms that were nearest to each site goes from 1.83 to 1.97 Å with Mg on Cu's site (4 O) and from 2.26 to 2.21 Å with Cu on Mg's site (8 O, which end at 1.90 to 2.50 Å). Those atoms are each site's nearest before the swap, and needn't be so afterwards.", "The crystal's gap in r²SCAN is 0.92 eV, and the swap leaves 2.0 empty states in it, about 0.6 eV above the valence band.", "A learned potential (PET-OMat) gave DFT its first guess, and found no other low minimum by pushing the atoms around this pair, leaving aside any in which it goes back."]}, "run_times": {"this_property": ["The learned potential PET-OMat, relaxations of a supercell with an antisite pair (112 atoms, 1 defect position): 52 s on 16 vCPUs (AMD EPYC).", "r²SCAN relaxation in a fixed cell, 3 runs (112 atoms, 16 k-points): from 3.8 min (6 steps) to 12 min (spin-polarised, 5 steps) on 16 vCPUs (Intel Xeon), summing to 20 min.", "r²SCAN single point, 3 runs (112 atoms, spin-polarised): from 6.0 min to 12 min (both of those: 16 k-points) on 16 vCPUs (Intel Xeon), summing to 27 min.", "r²SCAN single point (14 atoms, 128 k-points): 14 s on 4 vCPUs (Intel Xeon).", "Together these used 13 vCPU-hours.", "Its runs, timed or not, include those on the perfect crystal."]}}